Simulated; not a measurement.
{"formula": "NaCdSb", "space_group": "Pnma", "property": "electric field gradients and quadrupole couplings", "method": {"name": "r²SCAN+rVV10", "program": "dft", "known_error": "In our tests on 74 crystals, 83 quadrupole couplings of various elements lay typically 10% from the measured ones, and within 25% four times in five, though small ones can be far off."}, "notes": ["The gradients are for atoms at rest. Vzz is the tensor's principal value of largest size. A coupling is the size of eQVzz/h, for the isotope's tabulated quadrupole moment Q (Stone, IAEA, INDC(NDS)-0833, 2021).", "Spin–orbit coupling is left out, which can move the gradients at and beside Sb. In our tests it moved some heavy elements' by next to nothing, and Bi's in Bi₂Se₃ by over half.", "The remaining notes are on the crystal's structure and ground state.", "A real form can lie above another if it is made at high pressure or temperature. DFT can also misrank two forms, as r²SCAN puts rutile above anatase, and hcp Co above bcc.", "The ground state's two gaps alone don't show whether spin–orbit coupling has inverted the bands.", "With spin–orbit coupling a gap in r²SCAN+rVV10 is usually too narrow, unless the bands are inverted, so it needn't be nearer the real one than the gap without."], "caution": "Some of these results are doubtful; see the notes after them.", "structure": {"cell": {"a": 7.922, "b": 4.71, "c": 8.49}, "sites": [["Na", "4c", 0.0148, 0.25, 0.1806], ["Cd", "4c", 0.1495, 0.25, 0.5761], ["Sb", "4c", 0.2747, 0.25, 0.8943]], "relaxed_in": "r²SCAN+rVV10", "starting_structure": "a calculated one from the Materials Project"}, "values": {"sites": {"Na": {"Vzz_1e21_V_per_m2": 0.12, "asymmetry": 0.21, "isotope": "23Na", "quadrupole_coupling_size_MHz": 0.302, "highest_NQR_line_MHz": 0.152}, "Cd": {"Vzz_1e21_V_per_m2": -2.35, "asymmetry": 0.87}, "Sb": {"Vzz_1e21_V_per_m2": -10.2, "asymmetry": 0.67, "Vzz_axis": "at 82° to its shortest bond (to Cd)", "isotope": "121Sb", "quadrupole_coupling_size_MHz": 134, "highest_NQR_line_MHz": 37.5}}}, "ground_state": {"method": "r²SCAN+rVV10", "program": "dft", "energy_above_hull_meV_per_atom": 10, "magnetic_order": "none"}, "notes_on_the_results": {"notes": ["By Löwdin's projections, Sb's p orbital along the axis of Vzz holds 1.61 electrons, and the two across it 1.53 each on average. These counts move charge from anions to cations, so they compare only between sites with like neighbours, and to about 0.03 electron. In our tests an imbalance of under 0.2 electron followed the gradient poorly.", "Where the asymmetry is near 1, Vzz's sign and axis say little.", "The remaining notes are on the crystal's structure and ground state.", "The crystal lies 10 meV per atom above another structure of this formula, one from our own calculations in space group P6_3mc.", "In r²SCAN+rVV10, a gap as narrow as this crystal's is often half the real one, or less."]}, "run_times": {"this_property": ["r²SCAN+rVV10 single point with electric field gradients (12 atoms, 128 k-points): 29 s on 4 vCPUs (AMD EPYC).", "r²SCAN+rVV10 single point (12 atoms, 128 k-points): 39 s on 4 vCPUs (AMD EPYC).", "Together these used 4.5 vCPU-minutes."]}}